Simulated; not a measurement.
{"formula": "Sr2PN3", "space_group": "Cmcm", "property": "spin–orbit splittings at the band edges", "method": {"name": "r²SCAN with spin–orbit coupling", "program": "dft", "known_error": "In our tests on 11 semiconductors with no atom heavier than tellurium, r²SCAN's split-off energies were typically 5% under the measured ones (in Carrier and Wei, arXiv:cond-mat/0403409), while its gaps are usually too narrow, and its spin splittings have had only one test against measurement (Sakano et al., arXiv:1205.3005)."}, "notes": ["The bands, and so the gap, were made self-consistent with spin–orbit coupling, with no atom moved.", "The crystal has an inversion, which with time reversal keeps every level twofold, so no band's spins are split.", "Coordinates of k are in the reciprocal axes of the conventional cell.", "The remaining notes are on the crystal's structure and ground state.", "The gap in r²SCAN is typically 20 to 30% too narrow, by our tests."], "caution": "The crystal's structure or ground state is in some doubt; see the notes after the results.", "values": {"r²SCAN_gap_without_the_coupling_eV": 2.07, "r²SCAN_gap_with_the_coupling_eV": 2.07, "valence_top_at": "zone-boundary point k = (0.5, 0.5, 0)", "conduction_bottom_at": "Γ", "valence_spin_splitting_meV": 0, "valence_spin_splitting_coefficient_α_eV_Å": 0, "conduction_spin_splitting_meV": 0, "conduction_spin_splitting_coefficient_α_eV_Å": 0}, "structure": {"cell": {"a": 11.311, "b": 5.995, "c": 5.348}, "sites": [["Sr", "8g", 0.149, 0.2711, 0.25], ["P", "4c", 0, 0.8291, 0.25], ["N", "4a", 0, 0, 0], ["N", "8g", 0.1256, 0.697, 0.25]], "relaxed_in": "r²SCAN", "starting_structure": "a guess, made by putting other elements into another crystal's structure, and relaxing or resizing it with learned potentials"}, "ground_state": {"method": "r²SCAN", "program": "dft", "energy_above_hull_meV_per_atom": 96, "magnetic_order": "none"}, "notes_on_the_results": {"notes": ["Without the coupling, neither edge is a threefold level that lies clear of the other bands, so no split-off energy is given.", "The remaining notes are on the crystal's structure and ground state.", "The crystal lies 96 meV per atom above another structure of this formula, one built by analogy with a form of Ca₂PN₃, in space group Cmce."]}, "run_times": {"this_property": ["r²SCAN+SOC single point with band energies (12 atoms, 48 k-points, with a search for the band edges over many further k-points): 13 s on 16 vCPUs (AMD EPYC)."]}}